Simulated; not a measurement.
{"material": "amorphous Al₆₁Si₃₄B₅ oxynitride with 42% N", "family": "silicate glasses and oxynitrides", "design": {"base": "Al", "second": "Si", "second_percent": 34, "third": "B", "third_percent": 5, "fourth": null, "fourth_percent": 0, "nitrogen": 42}, "nominal_atomic_percent": {"Al": 25.63, "B": 2.1, "N": 24.35, "O": 33.63, "Si": 14.28}, "method": "One cell of this glass, which learned potentials quenched from the melt and DFT then relaxed. One cell's values scatter about the glass's. Springs kept the hot anions from pairing. So fast a quench leaves more disorder than a real glass has, and the composition may really crystallise or unmix. VASP then calculated the cells in r²SCAN+rVV10 at one k-point, without spin. A cell counts as relaxed if no force is over 0.15 eV/Å. A learned potential proposes how the ions follow a strain or a field, and directions in which it slides are pinned. That can leave one cell's modulus a fifth too high. The moduli are Voigt's averages, an upper bound. Neighbours are counted within 1.32 times the cation's usual distance to its three nearest anions, and their means are over the cations. The mean bond length averages each kind of bond's median. The formation energy is from the elements' crystals and molecules, whose runs had their own cutoff and k-meshes, with no correction. The electrons' responses are plain r²SCAN's. The spectrum is of independent electrons on a finer mesh, with the empty bands raised by HSE06's shift. Tauc's line is fitted where α is 30,000 to 200,000 per cm, and no gap is given where it ends well below the cells' lowest transitions. The index is at 633 nm, from ε∞ in a finite field, with that spectrum's dispersion.", "check_against_measurements": {"summary": "Against measurements on dense films and bulk glasses of oxides and oxynitrides, this method's mean error, and its root-mean-square error in a change, were: density 1% low and 5% (45 cases); Young's modulus 18% low and 21% (29 cases); index 1% high and 3% (34 cases); dielectric constant κ 3% low and 37% (76 cases); Tauc gap 13% low and 23% (31 cases, and 1 with no value). Over amorphous materials of all sorts, they were 1% high and 2% for 50 bond lengths, and 1% high and 13% for 53 coordination numbers. No formation energy or thermal conductivity was compared.", "properties": {"density": {"bar": "met", "least_change_taken_as_resolved": "12%"}, "Young's modulus": {"bar": "missed, with an error in a change of 21% (23% among films), against a bar of 11% and 64% for predicting no change", "least_change_taken_as_resolved": "26%"}, "refractive index": {"bar": "missed, with an error in a change of 4.1% among films, against a bar of 3.5% and 19% for predicting no change", "least_change_taken_as_resolved": "7%"}, "dielectric constant κ": {"bar": "missed, with an error in a change of 37% (45% among films), against a bar of 15% and 90% for predicting no change", "least_change_taken_as_resolved": "45%"}, "Tauc gap": {"bar": "missed, with an error in a change of 23%, against a bar of 9% and 39% for predicting no change", "least_change_taken_as_resolved": "26%"}, "mean bond length": {"bar": "missed, with an error in a change of 2.7% among films, against a bar of 2% and 22% for predicting no change", "least_change_taken_as_resolved": "4%"}, "mean coordination number": {"bar": "missed, with an error in a change of 13% (15% among films), against a bar of 10% and 69% for predicting no change", "least_change_taken_as_resolved": "17%"}}}, "atoms_in_the_cell": {"Al": 26, "B": 2, "N": 24, "O": 34, "Si": 14}, "density_g_per_cm3": 3.018, "youngs_modulus_gpa": 193.667, "mean_coordination": 4.31, "mean_bond_length_angstrom": 1.801, "formation_energy_ev_per_atom": -2.287, "static_dielectric_constant": 7.891, "refractive_index": 1.812, "tauc_gap_ev": 5.124, "bulk_modulus_gpa": 135.714, "shear_modulus_gpa": 76.72, "electronic_dielectric_constant": 3.212, "hse06_gap_between_levels_at_gamma_ev": 4.444, "failures": [], "structure_from_the_learned_potential": {"cubic_cell_side_angstrom": 10.333, "positions_angstrom": {"Al": [[1.535, 0.798, 9.709], [6.298, 0.327, 4.48], [2.043, 4.745, 3.846], [8.052, 1.763, 2.604], [5.482, 2.091, 1.326], [0.596, 3.248, 8.924], [0.09, 8.307, 9.317], [3.296, 6.971, 5.38], [3.074, 8.852, 8.236], [4.015, 10.104, 0.803], [0.803, 9.702, 6.566], [7.111, 5.721, 1.507], [10.302, 10.025, 1.756], [6.188, 10.215, 9.181], [5.34, 8.953, 6.757], [9.479, 0.845, 8.862], [3.286, 3.664, 1.335], [8.352, 3.477, 0.286], [7.88, 8.592, 3.057], [6.474, 4.962, 6.711], [3.772, 4.063, 6.44], [0.336, 7.548, 4.291], [9.6, 0.407, 4.461], [5.504, 4.648, 9.449], [1.322, 5.776, 1.583], [3.827, 6.717, 0.48]], "B": [[5.52, 7.832, 4.051], [9.37, 6.255, 10.033]], "N": [[10.316, 10.069, 10.178], [9.179, 2.711, 9.127], [2.722, 5.134, 0.29], [0.288, 3.545, 6.049], [9.026, 7.15, 8.946], [7.465, 0.916, 8.19], [3.643, 1.803, 1.696], [4.736, 6.768, 4.196], [0.955, 1.571, 8.127], [1.048, 1.054, 2.485], [10.205, 6.387, 5.845], [1.236, 4.883, 8.179], [2.972, 2.413, 6.461], [3.232, 9.655, 2.401], [6.935, 8.601, 9.6], [5.63, 6.122, 0.335], [0.505, 6.594, 0.034], [2.484, 5.28, 5.659], [7.763, 3.443, 6.584], [7.126, 8.613, 7.018], [1.529, 3.88, 2.308], [6.283, 8.896, 3.98], [8.755, 10.218, 2.78], [8.594, 5.294, 0.514]], "O": [[8.829, 4.638, 4.341], [3.167, 1.106, 4.315], [6.437, 4.979, 2.924], [9.501, 9.956, 7.468], [0.699, 8.552, 2.51], [4.845, 4.482, 7.763], [10.297, 9.138, 5.077], [7.245, 6.152, 5.646], [2.852, 10.027, 9.774], [3.971, 7.846, 6.716], [9.434, 2.628, 1.61], [6.649, 6.11, 8.134], [6.872, 3.548, 9.165], [0.583, 1.001, 5.623], [2.226, 7.978, 4.396], [6.319, 1.463, 3.199], [3.776, 4.54, 3.126], [7.876, 0.31, 5.439], [4.673, 8.398, 0.682], [7.171, 2.6, 1.262], [7.175, 7.569, 1.76], [8.84, 7.303, 3.849], [2.638, 10.062, 6.618], [5.071, 0.269, 5.815], [5.207, 4.395, 5.325], [4.854, 3.559, 0.424], [1.27, 2.464, 0.14], [2.973, 7.182, 9.199], [8.962, 2.151, 4.224], [5.551, 0.576, 0.322], [4.769, 9.652, 8.258], [1.256, 8.618, 7.974], [0.93, 6.062, 3.327], [2.744, 7.059, 1.879]], "Si": [[8.99, 3.38, 5.34], [2.747, 0.89, 2.783], [6.157, 7.771, 0.442], [7.948, 10.064, 6.96], [1.847, 5.911, 9.404], [0.867, 5.164, 6.484], [7.762, 2.702, 8.108], [8.706, 6.118, 5.028], [1.242, 2.18, 6.55], [5.146, 5.114, 3.837], [7.462, 7.511, 8.361], [2.323, 8.35, 2.766], [3.494, 0.895, 5.856], [0.703, 2.553, 1.768]]}}, "structure_relaxed_by_dft": {"cubic_cell_side_angstrom": 10.318, "positions_angstrom": {"Al": [[1.535, 0.797, 9.701], [6.288, 0.345, 4.473], [2.037, 4.734, 3.843], [8.043, 1.767, 2.595], [5.479, 2.086, 1.344], [0.6, 3.242, 8.916], [0.091, 8.29, 9.302], [3.294, 6.958, 5.373], [3.077, 8.836, 8.227], [4.009, 10.105, 0.812], [0.801, 9.677, 6.549], [7.109, 5.71, 1.506], [10.279, 10.008, 1.751], [6.182, 10.201, 9.177], [5.336, 8.942, 6.744], [9.466, 0.842, 8.844], [3.296, 3.659, 1.347], [8.342, 3.467, 0.275], [7.858, 8.582, 3.06], [6.457, 4.952, 6.706], [3.764, 4.054, 6.439], [0.329, 7.535, 4.278], [9.594, 0.408, 4.447], [5.496, 4.641, 9.442], [1.331, 5.766, 1.583], [3.825, 6.711, 0.48]], "B": [[5.505, 7.822, 4.028], [9.353, 6.247, 10.014]], "N": [[10.297, 10.05, 10.165], [9.166, 2.703, 9.1], [2.727, 5.121, 0.286], [0.283, 3.539, 6.034], [9.02, 7.135, 8.916], [7.452, 0.916, 8.173], [3.634, 1.788, 1.686], [4.722, 6.753, 4.168], [0.959, 1.568, 8.12], [1.04, 1.049, 2.499], [10.179, 6.378, 5.833], [1.227, 4.876, 8.17], [2.966, 2.411, 6.459], [3.234, 9.635, 2.412], [6.927, 8.583, 9.583], [5.628, 6.115, 0.337], [0.509, 6.589, 0.038], [2.476, 5.267, 5.655], [7.748, 3.44, 6.569], [7.123, 8.591, 6.993], [1.527, 3.881, 2.302], [6.255, 8.898, 3.975], [8.725, 10.212, 2.767], [8.592, 5.284, 0.511]], "O": [[8.813, 4.639, 4.326], [3.174, 1.123, 4.31], [6.434, 4.964, 2.92], [9.495, 9.951, 7.455], [0.693, 8.541, 2.508], [4.835, 4.464, 7.761], [10.277, 9.121, 5.061], [7.212, 6.141, 5.627], [2.848, 10.009, 9.76], [3.972, 7.833, 6.707], [9.426, 2.611, 1.595], [6.636, 6.096, 8.124], [6.863, 3.544, 9.154], [0.574, 0.997, 5.617], [2.217, 7.963, 4.398], [6.302, 1.481, 3.187], [3.773, 4.511, 3.124], [7.865, 0.317, 5.427], [4.665, 8.392, 0.689], [7.167, 2.597, 1.256], [7.162, 7.557, 1.764], [8.821, 7.296, 3.842], [2.633, 10.043, 6.602], [5.07, 0.279, 5.817], [5.196, 4.383, 5.323], [4.86, 3.554, 0.438], [1.268, 2.46, 0.144], [2.985, 7.175, 9.183], [8.954, 2.151, 4.208], [5.556, 0.576, 0.334], [4.77, 9.642, 8.246], [1.257, 8.595, 7.957], [0.931, 6.059, 3.322], [2.74, 7.046, 1.873]], "Si": [[8.971, 3.379, 5.325], [2.741, 0.883, 2.785], [6.145, 7.764, 0.443], [7.938, 10.047, 6.947], [1.851, 5.903, 9.391], [0.855, 5.159, 6.476], [7.747, 2.697, 8.093], [8.681, 6.115, 5.023], [1.237, 2.173, 6.542], [5.142, 5.103, 3.832], [7.455, 7.499, 8.34], [2.318, 8.334, 2.767], [3.493, 0.901, 5.854], [0.71, 2.548, 1.768]]}}, "run_times": ["melt and quench on the learned potential PET-MAD-S 1.6 (with VASP's single points, to correct its pressure), 6 runs (100 atoms): 5,356 to 6,555 s each on 4 vCPUs (AMD EPYC).", "r²SCAN+rVV10 relaxation in VASP, 6 runs (100 atoms): 249 to 1,486 s each on 16 vCPUs (AMD EPYC, Intel Xeon).", "r²SCAN response to a field in VASP, 4 runs (100 atoms): 578 to 1,722 s each on 16 vCPUs (AMD EPYC).", "r²SCAN+rVV10 force constants in VASP, 4 runs (100 atoms): 365 to 600 s each on 16 vCPUs (AMD EPYC, Intel Xeon).", "r²SCAN+rVV10 elastic constants in VASP, 6 runs (100 atoms): 462 to 974 s each on 16 vCPUs (AMD EPYC, Intel Xeon).", "HSE06 levels in VASP, 4 runs (100 atoms): 71 to 133 s each on 16 vCPUs (AMD EPYC, Intel Xeon).", "r²SCAN optical spectrum in VASP, 4 runs (100 atoms): 363 to 452 s each on 16 vCPUs (AMD EPYC)."]}